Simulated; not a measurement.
{"material": "amorphous Pr₀.₇Al₀.₃O₁.₅ on GaN", "family": "amorphous insulators on GaN and silicon carbide", "design": {"channel": "GaN", "host": "Pr", "guest": "Al", "share": 0.3, "nitrogen": 0}, "what": "one periodic stack of amorphous Pr₀.₇Al₀.₃O₁.₅ and GaN(0001), with two interfaces", "formula": "Al12Ga120Pr28H18N120O69", "method": "Quenched from the melt with the learned potential PET-MAD, and partly relaxed in r²SCAN (our DFT code) with the channel's inner planes held. The barriers use this stack's line-up, HSE06 edges for the channel, and dielectric-dependent PBE0 edges for the vibrating glass. The channel is two mirrored halves, whose backs are capped with hydrogen and face each other across a gap.", "check_against_measurements": {"summary": "Barriers for holes were compared with 18 photoemission values from three groups, mostly of simple oxides on GaN. A change of insulator within one group's values was 0.63 eV off, against 1.03 eV for predicting no change, but among the metal oxides alone it was hardly better than predicting no change. Barriers for electrons failed the same check (1.6 eV off, no better than no change), and oxynitrides, the interface's own dipole and the other properties are unchecked.", "properties": {"barrier for holes": {"bar": "missed, with an error in a change of 0.63 eV, where 0.5 was allowed and predicting no change gives 1.03", "least_change_taken_as_resolved": "0.65 eV"}}, "failed": {"barrier for electrons": "an error in a change of 1.63 eV, against a bar of 0.50 and 1.60 for predicting no change"}}, "known_limit": "Against 12 measured cases on GaN and SiC, ten of this method's conduction edges were within about 0.8 eV, as often high as low. MgO's was about 3 eV too low, and that of an oxide of Al and Ti 1.5 eV too high. So a change in the barrier for electrons between insulators was no better than predicting none. Where our DFT code holds a lanthanide's 4f shell in the core, it uses pslibrary's PAW files with an added f projector. That projector was set by agreement with VASP, so a repeat in VASP isn't wholly independent.", "caveats": ["The learned potential treated Pr as La. DFT has Pr with its 4f shell in the core, so the edges leave out any 4f levels.", "By our own rule, a cell is partly crystallised if its cations' strongest Bragg peak is over half a perfect crystal's. Glassy ones have 0.15 to 0.4 of it, and some lie between.", "The hybrid's gaps of these glasses can miss those of real films by about 2 eV either way. Silica's is 9.9 eV against a measured 8.9 (Afanas'ev and Stesmans, 2000), and MgO's barriers on GaN are 2.3 eV for holes and 0.1 for electrons, against a measured 1.2 and 2.8 (Supardan and colleagues, 2019)."], "quench_ps": 13.8, "partly_crystallised": false, "strongest_bragg_peak_of_the_cations": 0.239, "barriers_ev": {"electrons": 1.536, "holes": 0.655}, "r2scan_gap_at_one_k_point_ev": 2.381, "largest_force_left_ev_angstrom": 0.338, "structure_from_learned_potential": {"lattice_angstrom": [[9.567, 5.524, 0.0], [-9.567, 5.524, 0.0], [0.0, 0.0, 47.149]], "sites_fractional": [["Ga", 0.0025, 0.5006, 0.5949], ["Ga", 0.1698, 0.833, 0.5961], ["Ga", 0.9979, 0.9947, 0.5933], ["Ga", 0.1648, 0.3266, 0.5964], ["Ga", 0.3517, 0.6667, 0.5982], ["Ga", 0.3331, 0.164, 0.5937], ["Ga", 0.5195, 0.5001, 0.5927], ["Ga", 0.6739, 0.8352, 0.5959], ["Ga", 0.5038, 0.0033, 0.5973], ["Ga", 0.6728, 0.3506, 0.5931], ["Ga", 0.8192, 0.6521, 0.591], ["Ga", 0.8348, 0.1702, 0.5945], ["N", 0.1786, 0.6672, 0.5845], ["N", 0.3353, 0.9981, 0.5815], ["N", 0.165, 0.1631, 0.5808], ["N", 0.3404, 0.4937, 0.5845], ["N", 0.5069, 0.8368, 0.5825], ["N", 0.497, 0.3264, 0.5797], ["N", 0.6667, 0.6707, 0.5783], ["N", 0.8354, 0.0022, 0.5811], ["N", 0.6689, 0.1756, 0.5832], ["N", 0.8425, 0.5018, 0.5781], ["N", 0.9953, 0.824, 0.5826], ["N", 0.0052, 0.3352, 0.5815], ["Ga", 0.1689, 0.6669, 0.5413], ["Ga", 0.3342, 0.9997, 0.5402], ["Ga", 0.1666, 0.1669, 0.5397], ["Ga", 0.3337, 0.4992, 0.5409], ["Ga", 0.5008, 0.8338, 0.5409], ["Ga", 0.4992, 0.332, 0.5388], ["Ga", 0.6664, 0.6679, 0.5381], ["Ga", 0.833, 0.9998, 0.5399], ["Ga", 0.6664, 0.1673, 0.5407], ["Ga", 0.8346, 0.4997, 0.538], ["Ga", 0.0001, 0.8323, 0.54], ["Ga", 0.0007, 0.3335, 0.5401], ["N", 0.0, 0.5, 0.5264], ["N", 0.1667, 0.8333, 0.5264], ["N", 0.0, 0.0, 0.5264], ["N", 0.1667, 0.3333, 0.5264], ["N", 0.3333, 0.6667, 0.5264], ["N", 0.3333, 0.1667, 0.5264], ["N", 0.5, 0.5, 0.5264], ["N", 0.6667, 0.8333, 0.5264], ["N", 0.5, 0.0, 0.5264], ["N", 0.6667, 0.3333, 0.5264], ["N", 0.8333, 0.6667, 0.5264], ["N", 0.8333, 0.1667, 0.5264], ["Ga", 0.0, 0.5, 0.4849], ["Ga", 0.1667, 0.8333, 0.4849], ["Ga", 0.0, 0.0, 0.4849], ["Ga", 0.1667, 0.3333, 0.4849], ["Ga", 0.3333, 0.6667, 0.4849], ["Ga", 0.3333, 0.1667, 0.4849], ["Ga", 0.5, 0.5, 0.4849], ["Ga", 0.6667, 0.8333, 0.4849], ["Ga", 0.5, 0.0, 0.4849], ["Ga", 0.6667, 0.3333, 0.4849], ["Ga", 0.8333, 0.6667, 0.4849], ["Ga", 0.8333, 0.1667, 0.4849], ["N", 0.1667, 0.6667, 0.4713], ["N", 0.3333, 1.0, 0.4713], ["N", 0.1667, 0.1667, 0.4713], ["N", 0.3333, 0.5, 0.4713], ["N", 0.5, 0.8333, 0.4713], ["N", 0.5, 0.3333, 0.4713], ["N", 0.6667, 0.6667, 0.4713], ["N", 0.8333, 1.0, 0.4713], ["N", 0.6667, 0.1667, 0.4713], ["N", 0.8333, 0.5, 0.4713], ["N", 0.0, 0.8333, 0.4713], ["N", 1.0, 0.3333, 0.4713], ["Ga", 0.1667, 0.6667, 0.4298], ["Ga", 0.3333, 1.0, 0.4298], ["Ga", 0.1667, 0.1667, 0.4298], ["Ga", 0.3333, 0.5, 0.4298], ["Ga", 0.5, 0.8333, 0.4298], ["Ga", 0.5, 0.3333, 0.4298], ["Ga", 0.6667, 0.6667, 0.4298], ["Ga", 0.8333, 1.0, 0.4298], ["Ga", 0.6667, 0.1667, 0.4298], ["Ga", 0.8333, 0.5, 0.4298], ["Ga", 0.0, 0.8333, 0.4298], ["Ga", 1.0, 0.3333, 0.4298], ["N", 0.0, 0.5, 0.4163], ["N", 0.1667, 0.8333, 0.4163], ["N", 0.0, 0.0, 0.4163], ["N", 0.1667, 0.3333, 0.4163], ["N", 0.3333, 0.6667, 0.4163], ["N", 0.3333, 0.1667, 0.4163], ["N", 0.5, 0.5, 0.4163], ["N", 0.6667, 0.8333, 0.4163], ["N", 0.5, 0.0, 0.4163], ["N", 0.6667, 0.3333, 0.4163], ["N", 0.8333, 0.6667, 0.4163], ["N", 0.8333, 0.1667, 0.4163], ["Ga", 0.0, 0.5, 0.3747], ["Ga", 0.1667, 0.8333, 0.3747], ["Ga", 0.0, 0.0, 0.3747], ["Ga", 0.1667, 0.3333, 0.3747], ["Ga", 0.3333, 0.6667, 0.3747], ["Ga", 0.3333, 0.1667, 0.3747], ["Ga", 0.5, 0.5, 0.3747], ["Ga", 0.6667, 0.8333, 0.3747], ["Ga", 0.5, 0.0, 0.3747], ["Ga", 0.6667, 0.3333, 0.3747], ["Ga", 0.8333, 0.6667, 0.3747], ["Ga", 0.8333, 0.1667, 0.3747], ["N", 0.1667, 0.6667, 0.3612], ["N", 0.3333, 1.0, 0.3612], ["N", 0.1667, 0.1667, 0.3612], ["N", 0.3333, 0.5, 0.3612], ["N", 0.5, 0.8333, 0.3612], ["N", 0.5, 0.3333, 0.3612], ["N", 0.6667, 0.6667, 0.3612], ["N", 0.8333, 1.0, 0.3612], ["N", 0.6667, 0.1667, 0.3612], ["N", 0.8333, 0.5, 0.3612], ["N", 0.0, 0.8333, 0.3612], ["N", 1.0, 0.3333, 0.3612], ["H", 0.3333, 1.0, 0.3395], ["H", 0.1667, 0.1667, 0.3395], ["H", 0.3333, 0.5, 0.3395], ["H", 0.5, 0.8333, 0.3395], ["H", 0.6667, 0.6667, 0.3395], ["H", 0.6667, 0.1667, 0.3395], ["H", 0.8333, 0.5, 0.3395], ["H", 0.0, 0.8333, 0.3395], ["H", 1.0, 0.3333, 0.3395], ["Ga", 0.0077, 0.5, 0.0003], ["Ga", 0.1681, 0.8317, 0.9969], ["Ga", 0.9991, 0.9986, 0.9991], ["Ga", 0.1614, 0.3267, 0.9998], ["Ga", 0.3371, 0.6635, 0.0017], ["Ga", 0.3291, 0.1633, 0.9974], ["Ga", 0.501, 0.4994, 0.0095], ["Ga", 0.6738, 0.8358, 0.0036], ["Ga", 0.4977, 0.9917, 0.0022], ["Ga", 0.661, 0.3318, 0.0008], ["Ga", 0.8374, 0.6641, 0.9976], ["Ga", 0.8269, 0.1718, 0.9984], ["N", 0.172, 0.669, 0.0134], ["N", 0.3321, 0.9989, 0.0124], ["N", 0.1664, 0.1634, 0.0132], ["N", 0.3301, 0.494, 0.0144], ["N", 0.5023, 0.8287, 0.0156], ["N", 0.4935, 0.3284, 0.0145], ["N", 0.6717, 0.6649, 0.0142], ["N", 0.8367, 0.0076, 0.0135], ["N", 0.6602, 0.1646, 0.0139], ["N", 0.8352, 0.4971, 0.0125], ["N", 0.0005, 0.8308, 0.0122], ["N", 0.9986, 0.3308, 0.0138], ["Ga", 0.1669, 0.6679, 0.0549], ["Ga", 0.3322, 0.9996, 0.0543], ["Ga", 0.1669, 0.166, 0.0546], ["Ga", 0.3304, 0.4989, 0.0564], ["Ga", 0.5, 0.833, 0.0563], ["Ga", 0.4987, 0.3295, 0.0563], ["Ga", 0.6701, 0.6685, 0.0564], ["Ga", 0.8356, 0.003, 0.055], ["Ga", 0.6667, 0.1663, 0.0552], ["Ga", 0.8341, 0.5001, 0.0545], ["Ga", 0.0008, 0.8333, 0.0541], ["Ga", 0.9994, 0.3327, 0.055], ["N", 0.0, 0.5, 0.0687], ["N", 0.1667, 0.8333, 0.0687], ["N", 0.0, 0.0, 0.0687], ["N", 0.1667, 0.3333, 0.0687], ["N", 0.3333, 0.6667, 0.0687], ["N", 0.3333, 0.1667, 0.0687], ["N", 0.5, 0.5, 0.0687], ["N", 0.6667, 0.8333, 0.0687], ["N", 0.5, 0.0, 0.0687], ["N", 0.6667, 0.3333, 0.0687], ["N", 0.8333, 0.6667, 0.0687], ["N", 0.8333, 0.1667, 0.0687], ["Ga", 0.0, 0.5, 0.1102], ["Ga", 0.1667, 0.8333, 0.1102], ["Ga", 0.0, 0.0, 0.1102], ["Ga", 0.1667, 0.3333, 0.1102], ["Ga", 0.3333, 0.6667, 0.1102], ["Ga", 0.3333, 0.1667, 0.1102], ["Ga", 0.5, 0.5, 0.1102], ["Ga", 0.6667, 0.8333, 0.1102], ["Ga", 0.5, 0.0, 0.1102], ["Ga", 0.6667, 0.3333, 0.1102], ["Ga", 0.8333, 0.6667, 0.1102], ["Ga", 0.8333, 0.1667, 0.1102], ["N", 0.1667, 0.6667, 0.1237], ["N", 0.3333, 1.0, 0.1237], ["N", 0.1667, 0.1667, 0.1237], ["N", 0.3333, 0.5, 0.1237], ["N", 0.5, 0.8333, 0.1237], ["N", 0.5, 0.3333, 0.1237], ["N", 0.6667, 0.6667, 0.1237], ["N", 0.8333, 1.0, 0.1237], ["N", 0.6667, 0.1667, 0.1237], ["N", 0.8333, 0.5, 0.1237], ["N", 0.0, 0.8333, 0.1237], ["N", 1.0, 0.3333, 0.1237], ["Ga", 0.1667, 0.6667, 0.1653], ["Ga", 0.3333, 1.0, 0.1653], ["Ga", 0.1667, 0.1667, 0.1653], ["Ga", 0.3333, 0.5, 0.1653], ["Ga", 0.5, 0.8333, 0.1653], ["Ga", 0.5, 0.3333, 0.1653], ["Ga", 0.6667, 0.6667, 0.1653], ["Ga", 0.8333, 1.0, 0.1653], ["Ga", 0.6667, 0.1667, 0.1653], ["Ga", 0.8333, 0.5, 0.1653], ["Ga", 0.0, 0.8333, 0.1653], ["Ga", 1.0, 0.3333, 0.1653], ["N", 0.0, 0.5, 0.1788], ["N", 0.1667, 0.8333, 0.1788], ["N", 0.0, 0.0, 0.1788], ["N", 0.1667, 0.3333, 0.1788], ["N", 0.3333, 0.6667, 0.1788], ["N", 0.3333, 0.1667, 0.1788], ["N", 0.5, 0.5, 0.1788], ["N", 0.6667, 0.8333, 0.1788], ["N", 0.5, 0.0, 0.1788], ["N", 0.6667, 0.3333, 0.1788], ["N", 0.8333, 0.6667, 0.1788], ["N", 0.8333, 0.1667, 0.1788], ["Ga", 0.0, 0.5, 0.2203], ["Ga", 0.1667, 0.8333, 0.2203], ["Ga", 0.0, 0.0, 0.2203], ["Ga", 0.1667, 0.3333, 0.2203], ["Ga", 0.3333, 0.6667, 0.2203], ["Ga", 0.3333, 0.1667, 0.2203], ["Ga", 0.5, 0.5, 0.2203], ["Ga", 0.6667, 0.8333, 0.2203], ["Ga", 0.5, 0.0, 0.2203], ["Ga", 0.6667, 0.3333, 0.2203], ["Ga", 0.8333, 0.6667, 0.2203], ["Ga", 0.8333, 0.1667, 0.2203], ["N", 0.1667, 0.6667, 0.2339], ["N", 0.3333, 1.0, 0.2339], ["N", 0.1667, 0.1667, 0.2339], ["N", 0.3333, 0.5, 0.2339], ["N", 0.5, 0.8333, 0.2339], ["N", 0.5, 0.3333, 0.2339], ["N", 0.6667, 0.6667, 0.2339], ["N", 0.8333, 1.0, 0.2339], ["N", 0.6667, 0.1667, 0.2339], ["N", 0.8333, 0.5, 0.2339], ["N", 0.0, 0.8333, 0.2339], ["N", 1.0, 0.3333, 0.2339], ["H", 0.3333, 1.0, 0.2555], ["H", 0.1667, 0.1667, 0.2555], ["H", 0.3333, 0.5, 0.2555], ["H", 0.5, 0.8333, 0.2555], ["H", 0.6667, 0.6667, 0.2555], ["H", 0.6667, 0.1667, 0.2555], ["H", 0.8333, 0.5, 0.2555], ["H", 0.0, 0.8333, 0.2555], ["H", 1.0, 0.3333, 0.2555], ["Pr", 0.0392, 0.4218, 0.6708], ["Pr", 0.2972, 0.5226, 0.7937], ["O", 0.0794, 0.8689, 0.874], ["O", 0.9048, 0.2152, 0.8235], ["O", 0.8094, 0.3803, 0.6855], ["O", 0.134, 0.3006, 0.6367], ["Pr", 0.1938, 0.0456, 0.7801], ["O", 0.6276, 0.3401, 0.9629], ["O", 0.3068, 0.7642, 0.8594], ["O", 0.5391, 0.8008, 0.9157], ["Al", 0.1648, 0.3495, 0.8824], ["O", 0.6735, 0.4986, 0.6191], ["O", 0.4003, 0.6634, 0.637], ["Pr", 0.0931, 0.7319, 0.7216], ["O", 0.0048, 0.5989, 0.9038], ["Pr", 0.7503, 0.1667, 0.8639], ["O", 0.7524, 0.7321, 0.7459], ["O", 0.6367, 0.9281, 0.8538], ["O", 0.3631, 0.5408, 0.747], ["Pr", 0.3547, 0.3633, 0.6652], ["Pr", 0.3371, 0.8159, 0.6649], ["O", 0.9818, 0.2697, 0.8874], ["Pr", 0.6471, 0.4458, 0.8696], ["Pr", 0.8338, 0.0552, 0.7843], ["Al", 0.3263, 0.0999, 0.7053], ["O", 0.9174, 0.7494, 0.697], ["O", 0.4129, 0.2868, 0.7066], ["Al", 0.2563, 0.5629, 0.722], ["O", 0.0048, 0.0435, 0.7555], ["O", 0.8208, 0.8755, 0.8118], ["O", 0.4382, 0.0354, 0.6944], ["O", 0.3474, 0.0373, 0.9036], ["O", 0.9346, 0.1281, 0.6827], ["Pr", 0.3604, 0.3882, 0.9347], ["O", 0.5087, 0.9987, 0.6357], ["O", 0.2394, 0.9809, 0.7345], ["O", 0.0909, 0.6487, 0.6771], ["O", 0.2003, 0.2312, 0.9034], ["Al", 0.6797, 0.7068, 0.8202], ["O", 0.7015, 0.5809, 0.8012], ["O", 0.8201, 0.4119, 0.8418], ["O", 0.176, 0.8681, 0.6347], ["O", 0.9768, 0.6764, 0.7691], ["Pr", 0.8348, 0.4531, 0.9375], ["Al", 0.5686, 0.7253, 0.6568], ["O", 0.1621, 0.8365, 0.8149], ["Pr", 0.7461, 0.7517, 0.9268], ["O", 0.7937, 0.3064, 0.7846], ["Al", 0.1178, 0.6956, 0.7915], ["Pr", 0.8212, 0.3517, 0.7357], ["O", 0.036, 0.5116, 0.9615], ["O", 0.2807, 0.7303, 0.7779], ["O", 0.9529, 0.4904, 0.6319], ["Pr", 0.2036, 0.6556, 0.9306], ["Pr", 0.9344, 0.9481, 0.8565], ["O", 0.995, 0.9996, 0.9603], ["Pr", 0.4671, 0.8949, 0.8161], ["Al", 0.1762, 0.0183, 0.6465], ["O", 0.4439, 0.2965, 0.8458], ["Pr", 0.964, 0.1658, 0.9338], ["O", 0.5684, 0.5811, 0.675], ["Al", 0.9793, 0.1358, 0.6472], ["Al", 0.522, 0.8189, 0.9517], ["O", 0.9046, 0.9546, 0.9049], ["Pr", 0.136, 0.9718, 0.9267], ["Pr", 0.4712, 0.9522, 0.7418], ["O", 0.32, 0.1731, 0.6326], ["O", 0.6811, 0.2891, 0.9001], ["Pr", 0.9112, 0.9403, 0.7131], ["O", 0.7029, 0.7987, 0.632], ["O", 0.5769, 0.8531, 0.6805], ["O", 0.2689, 0.5068, 0.9023], ["O", 0.7074, 0.1179, 0.7266], ["O", 0.1794, 0.8306, 0.9576], ["O", 0.497, 0.954, 0.9634], ["Pr", 0.4765, 0.6964, 0.8721], ["O", 0.3182, 0.3077, 0.7949], ["O", 0.832, 0.6539, 0.9585], ["Pr", 0.677, 0.0972, 0.674], ["O", 0.3759, 0.6597, 0.9632], ["O", 0.6044, 0.9355, 0.7785], ["O", 0.1643, 0.3263, 0.961], ["O", 0.6928, 0.4609, 0.7508], ["Pr", 0.5529, 0.5356, 0.7253], ["Pr", 0.5212, 0.1375, 0.936], ["O", 0.5007, 0.6712, 0.8185], ["O", 0.8094, 0.2037, 0.96], ["O", 0.0721, 0.4905, 0.7279], ["O", 0.0188, 0.0102, 0.6334], ["O", 0.2405, 0.3929, 0.8477], ["O", 0.6754, 0.8332, 0.9647], ["O", 0.4292, 0.0881, 0.7799], ["O", 0.5487, 0.1191, 0.8355], ["O", 0.7103, 0.6884, 0.8573], ["O", 0.3311, 0.1671, 0.9576], ["Al", 0.2874, 0.2794, 0.8317], ["O", 0.2625, 0.4767, 0.6907], ["Pr", 0.3132, 0.0269, 0.8571], ["Pr", 0.5798, 0.2974, 0.7993], ["Pr", 0.8444, 0.5836, 0.6616], ["O", 0.3159, 0.7437, 0.7156], ["O", 0.0658, 0.5316, 0.8092], ["O", 0.1631, 0.0992, 0.8337], ["Pr", 0.0651, 0.6601, 0.8575], ["Al", 0.7942, 0.6297, 0.7685], ["Al", 0.9049, 0.3714, 0.8142], ["O", 0.1813, 0.0536, 0.6825], ["O", 0.8437, 0.1568, 0.6332], ["O", 0.5792, 0.5225, 0.909]]}, "structure_after_r2scan": {"lattice_angstrom": [[9.567, 5.524, 0.0], [-9.567, 5.524, 0.0], [0.0, 0.0, 47.149]], "sites_fractional": [["Ga", 0.9983, 0.5016, 0.5954], ["Ga", 0.1682, 0.837, 0.5964], ["Ga", 0.9949, 0.9974, 0.5935], ["Ga", 0.1607, 0.3274, 0.5974], ["Ga", 0.3483, 0.6704, 0.5993], ["Ga", 0.3327, 0.1685, 0.5935], ["Ga", 0.5185, 0.5026, 0.5933], ["Ga", 0.6702, 0.8344, 0.5962], ["Ga", 0.5016, 0.0047, 0.5984], ["Ga", 0.6725, 0.3524, 0.5935], ["Ga", 0.8181, 0.6532, 0.5914], ["Ga", 0.8306, 0.1709, 0.595], ["N", 0.1755, 0.6696, 0.5849], ["N", 0.3344, 0.0013, 0.5817], ["N", 0.1625, 0.1655, 0.5808], ["N", 0.3383, 0.4962, 0.5857], ["N", 0.5044, 0.8381, 0.5829], ["N", 0.4978, 0.3304, 0.5797], ["N", 0.6658, 0.672, 0.5783], ["N", 0.8317, 0.0027, 0.5814], ["N", 0.6657, 0.176, 0.5832], ["N", 0.8403, 0.5031, 0.5778], ["N", 0.9939, 0.8269, 0.5829], ["N", 0.0021, 0.336, 0.5819], ["Ga", 0.1686, 0.6673, 0.5417], ["Ga", 0.3344, 0.0001, 0.5406], ["Ga", 0.1662, 0.1673, 0.5399], ["Ga", 0.3335, 0.4995, 0.5415], ["Ga", 0.5006, 0.8342, 0.5413], ["Ga", 0.4995, 0.3325, 0.539], ["Ga", 0.6664, 0.668, 0.5383], ["Ga", 0.8324, 0.9999, 0.5402], ["Ga", 0.6658, 0.1674, 0.541], ["Ga", 0.8345, 0.4999, 0.5381], ["Ga", 0.9997, 0.8324, 0.5403], ["Ga", 0.0004, 0.3337, 0.5406], ["N", 0.0, 0.5, 0.5264], ["N", 0.1667, 0.8333, 0.5264], ["N", 0.0, 0.0, 0.5264], ["N", 0.1667, 0.3333, 0.5264], ["N", 0.3333, 0.6667, 0.5264], ["N", 0.3333, 0.1667, 0.5264], ["N", 0.5, 0.5, 0.5264], ["N", 0.6667, 0.8333, 0.5264], ["N", 0.5, 0.0, 0.5264], ["N", 0.6667, 0.3333, 0.5264], ["N", 0.8333, 0.6667, 0.5264], ["N", 0.8333, 0.1667, 0.5264], ["Ga", 0.0, 0.5, 0.4849], ["Ga", 0.1667, 0.8333, 0.4849], ["Ga", 0.0, 0.0, 0.4849], ["Ga", 0.1667, 0.3333, 0.4849], ["Ga", 0.3333, 0.6667, 0.4849], ["Ga", 0.3333, 0.1667, 0.4849], ["Ga", 0.5, 0.5, 0.4849], ["Ga", 0.6667, 0.8333, 0.4849], ["Ga", 0.5, 0.0, 0.4849], ["Ga", 0.6667, 0.3333, 0.4849], ["Ga", 0.8333, 0.6667, 0.4849], ["Ga", 0.8333, 0.1667, 0.4849], ["N", 0.1667, 0.6667, 0.4713], ["N", 0.3333, 1.0, 0.4713], ["N", 0.1667, 0.1667, 0.4713], ["N", 0.3333, 0.5, 0.4713], ["N", 0.5, 0.8333, 0.4713], ["N", 0.5, 0.3333, 0.4713], ["N", 0.6667, 0.6667, 0.4713], ["N", 0.8333, 1.0, 0.4713], ["N", 0.6667, 0.1667, 0.4713], ["N", 0.8333, 0.5, 0.4713], ["N", 0.0, 0.8333, 0.4713], ["N", 1.0, 0.3333, 0.4713], ["Ga", 0.1667, 0.6667, 0.4298], ["Ga", 0.3333, 1.0, 0.4298], ["Ga", 0.1667, 0.1667, 0.4298], ["Ga", 0.3333, 0.5, 0.4298], ["Ga", 0.5, 0.8333, 0.4298], ["Ga", 0.5, 0.3333, 0.4298], ["Ga", 0.6667, 0.6667, 0.4298], ["Ga", 0.8333, 1.0, 0.4298], ["Ga", 0.6667, 0.1667, 0.4298], ["Ga", 0.8333, 0.5, 0.4298], ["Ga", 0.0, 0.8333, 0.4298], ["Ga", 1.0, 0.3333, 0.4298], ["N", 0.0, 0.5, 0.4163], ["N", 0.1667, 0.8333, 0.4163], ["N", 0.0, 0.0, 0.4163], ["N", 0.1667, 0.3333, 0.4163], ["N", 0.3333, 0.6667, 0.4163], ["N", 0.3333, 0.1667, 0.4163], ["N", 0.5, 0.5, 0.4163], ["N", 0.6667, 0.8333, 0.4163], ["N", 0.5, 0.0, 0.4163], ["N", 0.6667, 0.3333, 0.4163], ["N", 0.8333, 0.6667, 0.4163], ["N", 0.8333, 0.1667, 0.4163], ["Ga", 0.0, 0.5, 0.3747], ["Ga", 0.1667, 0.8333, 0.3747], ["Ga", 0.0, 0.0, 0.3747], ["Ga", 0.1667, 0.3333, 0.3747], ["Ga", 0.3333, 0.6667, 0.3747], ["Ga", 0.3333, 0.1667, 0.3747], ["Ga", 0.5, 0.5, 0.3747], ["Ga", 0.6667, 0.8333, 0.3747], ["Ga", 0.5, 0.0, 0.3747], ["Ga", 0.6667, 0.3333, 0.3747], ["Ga", 0.8333, 0.6667, 0.3747], ["Ga", 0.8333, 0.1667, 0.3747], ["N", 0.1667, 0.6667, 0.3612], ["N", 0.3333, 1.0, 0.3612], ["N", 0.1667, 0.1667, 0.3612], ["N", 0.3333, 0.5, 0.3612], ["N", 0.5, 0.8333, 0.3612], ["N", 0.5, 0.3333, 0.3612], ["N", 0.6667, 0.6667, 0.3612], ["N", 0.8333, 1.0, 0.3612], ["N", 0.6667, 0.1667, 0.3612], ["N", 0.8333, 0.5, 0.3612], ["N", 0.0, 0.8333, 0.3612], ["N", 1.0, 0.3333, 0.3612], ["H", 0.3333, 1.0, 0.3395], ["H", 0.1667, 0.1667, 0.3395], ["H", 0.3333, 0.5, 0.3395], ["H", 0.5, 0.8333, 0.3395], ["H", 0.6667, 0.6667, 0.3395], ["H", 0.6667, 0.1667, 0.3395], ["H", 0.8333, 0.5, 0.3395], ["H", 0.0, 0.8333, 0.3395], ["H", 1.0, 0.3333, 0.3395], ["Ga", 0.996, 0.4948, 0.999], ["Ga", 0.1676, 0.8291, 0.9969], ["Ga", 0.0031, 1.0, 0.9978], ["Ga", 0.1627, 0.3304, 0.9978], ["Ga", 0.3343, 0.6644, 0.0023], ["Ga", 0.3323, 0.1694, 0.9976], ["Ga", 0.5009, 0.4991, 0.0085], ["Ga", 0.6706, 0.8345, 0.0023], ["Ga", 0.4985, 0.995, 0.0018], ["Ga", 0.6658, 0.3327, 0.0013], ["Ga", 0.8352, 0.6688, 0.9964], ["Ga", 0.8265, 0.1638, 0.9978], ["N", 0.1652, 0.6626, 0.0131], ["N", 0.3313, 0.0002, 0.0121], ["N", 0.1676, 0.1679, 0.0127], ["N", 0.3305, 0.4949, 0.0141], ["N", 0.501, 0.8306, 0.0154], ["N", 0.498, 0.3309, 0.0148], ["N", 0.6702, 0.6659, 0.014], ["N", 0.8371, 0.0018, 0.0132], ["N", 0.6637, 0.1645, 0.0141], ["N", 0.8336, 0.5027, 0.0129], ["N", 0.0014, 0.8317, 0.0118], ["N", 0.9971, 0.3296, 0.0127], ["Ga", 0.1653, 0.6665, 0.0545], ["Ga", 0.332, 0.9998, 0.054], ["Ga", 0.1667, 0.1668, 0.054], ["Ga", 0.3303, 0.4986, 0.0559], ["Ga", 0.5003, 0.8335, 0.056], ["Ga", 0.4992, 0.3302, 0.0561], ["Ga", 0.67, 0.6687, 0.0559], ["Ga", 0.8356, 0.002, 0.0545], ["Ga", 0.6671, 0.1662, 0.0551], ["Ga", 0.8342, 0.5015, 0.0543], ["Ga", 0.0005, 0.8334, 0.0536], ["Ga", 0.9993, 0.3326, 0.0541], ["N", 0.0, 0.5, 0.0687], ["N", 0.1667, 0.8333, 0.0687], ["N", 0.0, 0.0, 0.0687], ["N", 0.1667, 0.3333, 0.0687], ["N", 0.3333, 0.6667, 0.0687], ["N", 0.3333, 0.1667, 0.0687], ["N", 0.5, 0.5, 0.0687], ["N", 0.6667, 0.8333, 0.0687], ["N", 0.5, 0.0, 0.0687], ["N", 0.6667, 0.3333, 0.0687], ["N", 0.8333, 0.6667, 0.0687], ["N", 0.8333, 0.1667, 0.0687], ["Ga", 0.0, 0.5, 0.1102], ["Ga", 0.1667, 0.8333, 0.1102], ["Ga", 0.0, 0.0, 0.1102], ["Ga", 0.1667, 0.3333, 0.1102], ["Ga", 0.3333, 0.6667, 0.1102], ["Ga", 0.3333, 0.1667, 0.1102], ["Ga", 0.5, 0.5, 0.1102], ["Ga", 0.6667, 0.8333, 0.1102], ["Ga", 0.5, 0.0, 0.1102], ["Ga", 0.6667, 0.3333, 0.1102], ["Ga", 0.8333, 0.6667, 0.1102], ["Ga", 0.8333, 0.1667, 0.1102], ["N", 0.1667, 0.6667, 0.1237], ["N", 0.3333, 1.0, 0.1237], ["N", 0.1667, 0.1667, 0.1237], ["N", 0.3333, 0.5, 0.1237], ["N", 0.5, 0.8333, 0.1237], ["N", 0.5, 0.3333, 0.1237], ["N", 0.6667, 0.6667, 0.1237], ["N", 0.8333, 1.0, 0.1237], ["N", 0.6667, 0.1667, 0.1237], ["N", 0.8333, 0.5, 0.1237], ["N", 0.0, 0.8333, 0.1237], ["N", 1.0, 0.3333, 0.1237], ["Ga", 0.1667, 0.6667, 0.1653], ["Ga", 0.3333, 1.0, 0.1653], ["Ga", 0.1667, 0.1667, 0.1653], ["Ga", 0.3333, 0.5, 0.1653], ["Ga", 0.5, 0.8333, 0.1653], ["Ga", 0.5, 0.3333, 0.1653], ["Ga", 0.6667, 0.6667, 0.1653], ["Ga", 0.8333, 1.0, 0.1653], ["Ga", 0.6667, 0.1667, 0.1653], ["Ga", 0.8333, 0.5, 0.1653], ["Ga", 0.0, 0.8333, 0.1653], ["Ga", 1.0, 0.3333, 0.1653], ["N", 0.0, 0.5, 0.1788], ["N", 0.1667, 0.8333, 0.1788], ["N", 0.0, 0.0, 0.1788], ["N", 0.1667, 0.3333, 0.1788], ["N", 0.3333, 0.6667, 0.1788], ["N", 0.3333, 0.1667, 0.1788], ["N", 0.5, 0.5, 0.1788], ["N", 0.6667, 0.8333, 0.1788], ["N", 0.5, 0.0, 0.1788], ["N", 0.6667, 0.3333, 0.1788], ["N", 0.8333, 0.6667, 0.1788], ["N", 0.8333, 0.1667, 0.1788], ["Ga", 0.0, 0.5, 0.2203], ["Ga", 0.1667, 0.8333, 0.2203], ["Ga", 0.0, 0.0, 0.2203], ["Ga", 0.1667, 0.3333, 0.2203], ["Ga", 0.3333, 0.6667, 0.2203], ["Ga", 0.3333, 0.1667, 0.2203], ["Ga", 0.5, 0.5, 0.2203], ["Ga", 0.6667, 0.8333, 0.2203], ["Ga", 0.5, 0.0, 0.2203], ["Ga", 0.6667, 0.3333, 0.2203], ["Ga", 0.8333, 0.6667, 0.2203], ["Ga", 0.8333, 0.1667, 0.2203], ["N", 0.1667, 0.6667, 0.2339], ["N", 0.3333, 1.0, 0.2339], ["N", 0.1667, 0.1667, 0.2339], ["N", 0.3333, 0.5, 0.2339], ["N", 0.5, 0.8333, 0.2339], ["N", 0.5, 0.3333, 0.2339], ["N", 0.6667, 0.6667, 0.2339], ["N", 0.8333, 1.0, 0.2339], ["N", 0.6667, 0.1667, 0.2339], ["N", 0.8333, 0.5, 0.2339], ["N", 0.0, 0.8333, 0.2339], ["N", 1.0, 0.3333, 0.2339], ["H", 0.3333, 1.0, 0.2555], ["H", 0.1667, 0.1667, 0.2555], ["H", 0.3333, 0.5, 0.2555], ["H", 0.5, 0.8333, 0.2555], ["H", 0.6667, 0.6667, 0.2555], ["H", 0.6667, 0.1667, 0.2555], ["H", 0.8333, 0.5, 0.2555], ["H", 0.0, 0.8333, 0.2555], ["H", 1.0, 0.3333, 0.2555], ["Pr", 0.0175, 0.4205, 0.6717], ["Pr", 0.2811, 0.5619, 0.7941], ["O", 0.0749, 0.9019, 0.8705], ["O", 0.8809, 0.2313, 0.8225], ["O", 0.7868, 0.3755, 0.6854], ["O", 0.1186, 0.3018, 0.6377], ["Pr", 0.1627, 0.0508, 0.7795], ["O", 0.6492, 0.3332, 0.9633], ["O", 0.2796, 0.7642, 0.8515], ["O", 0.5145, 0.7885, 0.9154], ["Al", 0.1538, 0.3498, 0.8764], ["O", 0.6752, 0.503, 0.6195], ["O", 0.3901, 0.6777, 0.6387], ["Pr", 0.0702, 0.7443, 0.7205], ["O", 0.0129, 0.6548, 0.9049], ["Pr", 0.7302, 0.1828, 0.8628], ["O", 0.7099, 0.7289, 0.7466], ["O", 0.5913, 0.9482, 0.8558], ["O", 0.3342, 0.5528, 0.7477], ["Pr", 0.3283, 0.3559, 0.6675], ["Pr", 0.3202, 0.8198, 0.6655], ["O", 0.9715, 0.2324, 0.8824], ["Pr", 0.6363, 0.4618, 0.8649], ["Pr", 0.802, 0.0651, 0.7844], ["Al", 0.3134, 0.1063, 0.7056], ["O", 0.891, 0.7573, 0.6969], ["O", 0.3965, 0.2913, 0.7092], ["Al", 0.2281, 0.5689, 0.722], ["O", 0.9618, 0.0345, 0.7557], ["O", 0.7993, 0.9003, 0.8166], ["O", 0.4248, 0.04, 0.6944], ["O", 0.3183, 0.0382, 0.9074], ["O", 0.9139, 0.1317, 0.6834], ["Pr", 0.3506, 0.3706, 0.9288], ["O", 0.5022, 0.0012, 0.6368], ["O", 0.2227, 0.986, 0.734], ["O", 0.0685, 0.6538, 0.6761], ["O", 0.2229, 0.242, 0.8906], ["Al", 0.6629, 0.7264, 0.8223], ["O", 0.693, 0.6029, 0.8037], ["O", 0.8245, 0.443, 0.8445], ["O", 0.1766, 0.8807, 0.6348], ["O", 0.9418, 0.6733, 0.7652], ["Pr", 0.8055, 0.4824, 0.932], ["Al", 0.5576, 0.7265, 0.6583], ["O", 0.1139, 0.8459, 0.8104], ["Pr", 0.7097, 0.7494, 0.9222], ["O", 0.7655, 0.3254, 0.7858], ["Al", 0.0846, 0.7055, 0.7884], ["Pr", 0.7968, 0.3613, 0.7364], ["O", 0.9833, 0.4852, 0.9599], ["O", 0.2522, 0.7514, 0.7756], ["O", 0.941, 0.4898, 0.6317], ["Pr", 0.1722, 0.6139, 0.9332], ["Pr", 0.9398, 0.0014, 0.8569], ["O", 0.0175, 0.0097, 0.9592], ["Pr", 0.4355, 0.9329, 0.8164], ["Al", 0.1725, 0.0301, 0.6459], ["O", 0.4307, 0.3374, 0.842], ["Pr", 0.9673, 0.1584, 0.9327], ["O", 0.5425, 0.5729, 0.6753], ["Al", 0.9641, 0.1351, 0.6483], ["Al", 0.5048, 0.8183, 0.9512], ["O", 0.8956, 0.9469, 0.9055], ["Pr", 0.0894, 0.9008, 0.9239], ["Pr", 0.4422, 0.9539, 0.7428], ["O", 0.3159, 0.186, 0.6318], ["O", 0.6644, 0.2917, 0.899], ["Pr", 0.845, 0.9247, 0.7143], ["O", 0.6872, 0.7895, 0.6324], ["O", 0.5893, 0.8581, 0.6837], ["O", 0.2419, 0.4979, 0.899], ["O", 0.6913, 0.1245, 0.7291], ["O", 0.1725, 0.8086, 0.9584], ["O", 0.493, 0.9609, 0.963], ["Pr", 0.4439, 0.7123, 0.8686], ["O", 0.3111, 0.3222, 0.7896], ["O", 0.8225, 0.675, 0.957], ["Pr", 0.6651, 0.1011, 0.6755], ["O", 0.3589, 0.6642, 0.9636], ["O", 0.5716, 0.9408, 0.7804], ["O", 0.1685, 0.3423, 0.9585], ["O", 0.6547, 0.4615, 0.7523], ["Pr", 0.5121, 0.5311, 0.7262], ["Pr", 0.5106, 0.1395, 0.9357], ["O", 0.4859, 0.6902, 0.8185], ["O", 0.8041, 0.1556, 0.9596], ["O", 0.0437, 0.4981, 0.7274], ["O", 0.0108, 0.0157, 0.6335], ["O", 0.2171, 0.4143, 0.8413], ["O", 0.6531, 0.8189, 0.9638], ["O", 0.4007, 0.0875, 0.7811], ["O", 0.5288, 0.1592, 0.8375], ["O", 0.6689, 0.6922, 0.8602], ["O", 0.3559, 0.2027, 0.959], ["Al", 0.2736, 0.3073, 0.8257], ["O", 0.2391, 0.4799, 0.6917], ["Pr", 0.3053, 0.0919, 0.8624], ["Pr", 0.5429, 0.3103, 0.7962], ["Pr", 0.8259, 0.5813, 0.6625], ["O", 0.2932, 0.7496, 0.7145], ["O", 0.0448, 0.548, 0.807], ["O", 0.1515, 0.1285, 0.8303], ["Pr", 0.0511, 0.6928, 0.8543], ["Al", 0.7617, 0.6327, 0.7685], ["Al", 0.8848, 0.3904, 0.814], ["O", 0.1835, 0.0793, 0.6807], ["O", 0.829, 0.1552, 0.6337], ["O", 0.591, 0.5066, 0.9118]]}, "definitions": "The barrier for holes is the channel's valence edge less the insulator's, and that for electrons is the insulator's conduction edge less the channel's. By our own rule, the glass's valence edge passes over one filled level for every 20 anions, which in oxides usually puts it 0.2 to 0.7 eV under the highest, and with nitrogen can put it further. Its conduction edge passes over up to as many empty levels that are spread over fewer than ten atoms.", "run_times": ["r²SCAN and HSE06 on the channel's crystal in our DFT code (4 atoms): 11 s on 16 vCPUs (Intel Xeon).", "melt, quench and vibrations of the glass with PET-MAD, 6 runs (100 atoms): 1,704 to 2,248 s each on 4 vCPUs (AMD EPYC).", "r²SCAN relaxation of the glass in our DFT code, 6 runs (100 atoms): 174 to 504 s each on 16 vCPUs (AMD EPYC).", "levels of the glass in our DFT code, once with HSE06 and twice with dielectric-dependent PBE0, 6 runs (100 atoms): 369 to 970 s each on 16 vCPUs (AMD EPYC, Intel Xeon).", "melt and quench of the insulator on the channel with PET-MAD, 10 runs (277 atoms): 796 to 1,995 s each on 16 vCPUs (AMD EPYC).", "r²SCAN relaxation of the stack in our DFT code, 10 runs (367 atoms): 469 to 1,145 s each on 16 vCPUs (Intel Xeon)."]}